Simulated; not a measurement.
{"material": "amorphous In₂O₃", "defect": "Pd in place of In", "method": "These results are calculated by density functional theory, in the hybrid HSE06 unless a key names another functional. The film is modelled by 6 periodic cells, with no surface, which were chosen from 8 for a low energy and a wide gap. First the learned potential PET-MAD-S 1.6 quenched them from the melt at about 60 K/ps, with springs to keep hot anions from pairing. r²SCAN then aged each by keeping whichever of over 100 local disturbances lowered it, and r²SCAN+rVV10 relaxed it to zero stress. Plain r²SCAN then relaxed its atoms once more. Each site is a random In atom of a cell. The film only relaxes about the defect, and isn't melted or annealed with it, so an impurity that was there during growth may be bonded otherwise. Our plane-wave PAW DFT code relaxed each charge at fixed volume and spin, first in r²SCAN (500 eV) from distorted starts and from the neighbouring charges' structures, and then in HSE06 (450 eV) from the best of those, at the k-point (¼, ¼, ¼), with Γ too for the band edges. Spin–orbit coupling and zero-point motion are left out. Charged cells have Kumagai and Oba's correction, and vertical levels that of Gake et al., both in our own code, with the film's dielectric constants from perturbation theory in r²SCAN, at Γ in one to three of its cells.", "known_error": "In our tests, mostly on vacancies, H and main-group guests in oxides and nitrides, a site's thermodynamic level in HSE06 moved by 0.05 eV in VASP at the same structures (root mean square), by 0.2 in a cell four times as large, and by 0.2 with 60% more starts, which moved a mean of six sites by 0.1. Most hardly moved, and a few by 1 eV or more. Those starts moved HSE06's vertical levels by 0.4 eV, and formation energies in both HSE06 and r²SCAN by 0.2, apart from two sites in Si₃N₄. Where we compared them, HSE06's gaps of such cells lay from about 1.5 eV under measured ones (SiO₂ and AlN) to about 1 over (Nb₂O₅), so whether a level near an edge is in a real film's gap isn't settled.", "check_against_measurements": "In HSE06, eleven vertical levels in amorphous oxides were 0.9 eV from measured absorption, photoemission and detrapping energies (root mean square), which misses our bar of 0.6, though an absorption also has the attraction that these leave out. The error in a change was 1.2 eV, against 2.1 for predicting none. HSE06's thermodynamic levels in two silicate glasses failed against redox potentials in melts: under 80% of pairs were in order, and changes were worse than predicting none. A melt compensates each charge and these cells don't, and the errors follow the defect's charge, by about 1 eV for each unit.", "definitions": "A level is the Fermi level at which two relaxed charges are equal in energy, whatever barrier lies between them. A vertical level keeps the atoms of its first charge, and has no attraction between electron and hole. Each method's edges are its own highest filled and lowest empty levels of the same cell with nothing added. They can be tail states, and they and the film's own traps can lie on the miscoordinated atoms that a fast quench leaves. U is the level at which a charge gains an electron less that at which it loses one. It is given only at sites where every carrier is on or beside the defect, and the spin on the Pd changes in both steps with no bond between anions made or broken, so its mean needn't be the difference of the mean levels. A carrier counts as spread if under about half of it lies in a sphere of 15 atoms' volume. So small a cell can't hold a shallow, hydrogen-like state. A state with no unpaired electron is spin-restricted. Each method has its own state of each charge, which is the lowest that it found, except that one with a spread carrier has to be 0.7 eV lower to count, and one with a carrier trapped elsewhere 0.5 eV. Charges that weren't tried can be lower, as the film itself can trap further carriers. A bond is any contact within 0.45 Å of the covalent radii's sum that no third atom bridges at over 80°. Formation energies have the Fermi level at the method's own valence edge, and exchange atoms with fcc Pd and tetragonal In. They leave out what the glass itself gained, where undoing the defect shows a gain. If the Pd held all the change, its formal valence would be the charge plus 3. An atom's spin or share is that in its Voronoi cell.", "charges_tried": ["+1", "0", "−1", "−2", "−3"], "site": "2 of 6", "place_angstrom": [9.9, 9.94, 6.85], "bonds_of_the_In_that_was_there_in_r2scan": "O at 2.07, O at 2.16, O at 2.18, O at 2.21, O at 2.33 Å", "the_host_cells_atoms_by_number_of_bonds_in_r2scan": {"In": {"5": 19, "6": 22, "7": 1}, "O": {"3": 18, "4": 45}}, "structure_before_relaxing_made_from_the_r2scan_host": {"lattice_angstrom": [[11.011, 0.068, -0.165], [0.068, 11.144, -0.133], [-0.165, -0.133, 11.095]], "positions_angstrom": {"In1": [7.03, -0.02, 6.07], "In2": [4.35, 1.04, 2.38], "In3": [1.5, 3.74, 6.11], "In4": [4.07, 0.59, 5.66], "In5": [9.76, 1.9, 5.85], "In6": [2.06, 3.99, 1.46], "In7": [8.96, 6.76, 9.19], "In8": [4.43, 3.68, 4.16], "In9": [1.28, 1.37, 3.25], "In10": [10.32, 9.56, 10.02], "In11": [4.22, 0.92, 9.65], "In12": [7.34, 2.62, 3.41], "In13": [8.69, 1.76, 9.04], "In14": [-0.02, 4.13, 9.11], "In15": [7.25, 8.34, 1.1], "In16": [4.7, 8.83, 3.57], "In17": [3.18, 4.11, 9.5], "In18": [10.09, 4.4, 3.82], "In19": [7.63, 0.73, 0.72], "In20": [4.25, 5.98, 6.35], "In21": [1.49, 9.85, 4.96], "In22": [6.92, 6.03, 3.45], "In23": [5.56, 6.45, 9.33], "In24": [1.92, 6.56, 4.07], "In25": [0.68, 6.75, 7.15], "In26": [6.13, 3.58, 0.26], "In27": [6.62, 7.95, 6.31], "In28": [1.81, 6.92, 10.54], "In29": [9.26, 10.92, 3.19], "In30": [5.74, 3.12, 7.5], "In31": [9.79, 3.22, 0.81], "In32": [9.64, 7.81, 4.27], "In33": [10.13, 6.5, 1.19], "In34": [7.06, 9.64, 9.37], "In35": [8.12, 4.97, 6.66], "In36": [1.24, 9.05, 1.87], "In37": [1.43, 0.95, 7.62], "In38": [1.14, 0.89, 10.77], "In39": [4.53, 5.98, 1.22], "In40": [3.15, 8.77, 7.74], "In41": [4.33, 9.76, 0.11], "O42": [5.11, 10.19, 2.05], "O43": [9.52, 5.24, 10.54], "O44": [8.65, 11.01, 9.92], "O45": [2.85, 0.16, 3.95], "O46": [2.54, 7.28, 6.13], "O47": [4.61, 4.86, 8.09], "O48": [2.59, 8.57, 3.64], "O49": [8.52, 7.2, 2.42], "O50": [8.08, 10.14, 1.71], "O51": [0.18, 7.49, 3.02], "O52": [2.35, 1.99, 9.32], "O53": [7.79, 3.33, 7.94], "O54": [5.53, 1.05, 7.16], "O55": [5.88, -0.08, 10.57], "O56": [8.72, 9.61, 4.87], "O57": [3.71, 6.19, 10.29], "O58": [3.35, 0.65, 0.51], "O59": [6.16, 1.99, 1.69], "O60": [5.39, 7.1, 4.83], "O61": [9.91, 8.45, 8.28], "O62": [7.83, 2.53, 10.87], "O63": [9.98, 5.62, 7.68], "O64": [8.27, 4.38, 2.69], "O65": [6.4, 5.63, 0.02], "O66": [8.12, 6.62, 5.2], "O67": [0.27, 2.66, 4.56], "O68": [1.69, 4.87, 7.91], "O69": [3.0, 2.7, 2.93], "O70": [0.55, 10.55, 0.57], "O71": [0.06, 2.7, 7.42], "O72": [5.48, 9.96, 5.2], "O73": [7.41, 9.51, 7.35], "O74": [1.59, 7.82, 8.71], "O75": [5.72, 7.46, 2.23], "O76": [2.99, 4.85, 5.04], "O77": [5.36, 1.8, 4.26], "O78": [8.74, 3.63, 5.21], "O79": [0.32, 10.54, 3.27], "O80": [2.81, 2.13, 6.41], "O81": [2.68, 5.85, 2.25], "O82": [4.92, 7.66, 7.63], "O83": [0.08, 0.13, 6.09], "O84": [0.31, 5.56, 5.18], "O85": [8.73, 0.65, 7.25], "O86": [5.87, 4.4, 5.75], "O87": [5.76, 8.32, 10.48], "O88": [10.94, 4.69, 1.92], "O89": [8.12, 1.07, 4.62], "O90": [10.43, 2.46, 10.0], "O91": [9.04, 1.66, 2.17], "O92": [0.21, 7.83, 0.25], "O93": [3.97, 3.93, 0.47], "O94": [3.68, 10.12, 9.2], "O95": [0.08, 8.41, 5.86], "O96": [0.82, 2.22, 1.38], "O97": [8.41, 8.28, 10.51], "O98": [1.36, 4.76, 10.62], "O99": [7.26, 6.47, 7.96], "O100": [0.39, 10.95, 8.88], "O101": [2.91, 8.42, 0.78], "O102": [5.14, 2.74, 9.5], "O103": [5.55, 4.65, 2.72], "O104": [2.72, 10.44, 6.56], "Pd105": [9.9, 9.94, 6.85]}}, "gap_in_hse06_ev": 2.09, "gap_in_r2scan_ev": 1.08, "levels": [{"charges": "+1/0", "above_valence_edge_in_hse06_ev": 1.87, "below_conduction_edge_in_hse06_ev": 0.22, "above_valence_edge_in_r2scan_ev": 1.29}, {"charges": "0/−1", "above_valence_edge_in_hse06_ev": 1.9, "below_conduction_edge_in_hse06_ev": 0.19, "above_valence_edge_in_r2scan_ev": 1.35}, {"charges": "−1/−2", "above_valence_edge_in_hse06_ev": 3.13, "below_conduction_edge_in_hse06_ev": -1.04, "above_valence_edge_in_r2scan_ev": 2.53, "notes_on_hse06": ["Here it lies above the conduction edge, so charge −2 is at best metastable."]}, {"charges": "−2/−3", "above_valence_edge_in_hse06_ev": null, "below_conduction_edge_in_hse06_ev": null, "notes_on_hse06": ["Here there is no value, as a carrier is spread over the cell at charge −3."]}], "vertical_levels": [{"from_charge": "0", "to_charge": "+1", "above_valence_edge_in_hse06_ev": 0.1, "below_conduction_edge_in_hse06_ev": 1.99}, {"from_charge": "0", "to_charge": "−1", "above_valence_edge_in_hse06_ev": 3.1, "below_conduction_edge_in_hse06_ev": -1.01, "notes_on_hse06": ["Here it lies within the conduction band."]}, {"from_charge": "−1", "to_charge": "0", "above_valence_edge_in_hse06_ev": 0.83, "below_conduction_edge_in_hse06_ev": 1.27}, {"from_charge": "−2", "to_charge": "−1", "above_valence_edge_in_hse06_ev": 1.53, "below_conduction_edge_in_hse06_ev": 0.56}], "u_by_charge_in_hse06_ev": {"0": 0.03, "−1": 1.23}, "states_in_hse06": [{"charge": "+1", "unpaired_electrons": 0, "carriers": "on or beside the defect", "lowest_of_the_charges_tried_at_fermi_levels": "below 1.87 eV", "formation_energy_in_r2scan_ev": 2.74, "correction_included_in_hse06_ev": 0.11, "bonds_of_the_added_Pd": "O at 1.97, O at 1.97, O at 1.98, O at 2.05, O at 2.06, O at 2.10 Å", "unpaired_electrons_tried_in_either_method": [0, 2, 4], "starts": {"HSE06": 1, "r²SCAN": 11}, "largest_force_ev_per_angstrom": 0.029, "relaxed_positions_of_atoms_that_moved_over_0.15_angstrom": {"In10": [10.34, 9.54, 9.81], "In38": [1.27, 1.02, 10.91], "O51": [0.19, 7.64, 2.96], "O53": [7.84, 3.2, 7.85], "O56": [8.91, 9.6, 5.01], "O61": [9.52, 8.65, 8.08], "O70": [0.66, 10.56, 0.26], "O72": [5.51, 10.07, 5.06], "O73": [6.95, 9.54, 7.39], "O79": [0.38, 10.63, 3.13], "O82": [4.79, 7.58, 7.65], "O83": [-0.02, 0.16, 5.88], "O84": [0.08, 5.88, 5.04], "O85": [8.84, 0.5, 7.29], "O95": [0.17, 8.57, 5.99], "O100": [0.26, 10.58, 8.31], "Pd105": [10.1, 10.04, 6.68]}}, {"charge": "0", "unpaired_electrons": 1, "carriers": "on or beside the defect", "lowest_of_the_charges_tried_at_fermi_levels": "above 1.87 eV and below 1.90 eV", "formation_energy_in_r2scan_ev": 4.02, "bonds_of_the_added_Pd": "O at 1.99, O at 2.00, O at 2.05, O at 2.08, O at 2.35 Å", "atoms_with_most_spin": [{"atom": "Pd105", "spin": 0.63}, {"atom": "O56", "spin": 0.2, "from_the_added_atom_angstrom": 2.3, "bonds": "In at 2.11, In at 2.17, Pd at 2.35, In at 2.45 Å"}], "other_minima": [{"uncorrected_energy_over_this_in_hse06_ev": 1.04, "unpaired_electrons": 3}], "unpaired_electrons_tried_in_either_method": [1, 3], "starts": {"HSE06": 2, "r²SCAN": 16}, "largest_force_ev_per_angstrom": 0.021, "relaxed_positions_of_atoms_that_moved_over_0.15_angstrom": {"O61": [9.62, 8.65, 8.2], "O64": [8.18, 4.35, 2.82], "O73": [7.03, 9.51, 7.41], "O84": [0.09, 5.85, 5.04], "O85": [8.85, 0.52, 7.33], "O95": [0.14, 8.53, 5.98], "Pd105": [10.12, 10.02, 6.76]}}, {"charge": "−1", "unpaired_electrons": 0, "carriers": "on or beside the defect", "lowest_of_the_charges_tried_at_fermi_levels": "above 1.90 eV", "formation_energy_in_r2scan_ev": 5.37, "correction_included_in_hse06_ev": 0.1, "bonds_of_the_added_Pd": "O at 2.01, O at 2.05, O at 2.06, O at 2.12 Å", "other_minima": [{"uncorrected_energy_over_this_in_hse06_ev": 0.4, "unpaired_electrons": 2}], "unpaired_electrons_tried_in_either_method": [0, 2], "starts": {"HSE06": 4, "r²SCAN": 15}, "largest_force_ev_per_angstrom": 0.018, "relaxed_positions_of_atoms_that_moved_over_0.15_angstrom": {"In1": [7.1, -0.16, 6.09], "In10": [10.49, 9.67, 9.94], "In11": [4.36, 0.86, 9.52], "In34": [7.31, 9.58, 9.41], "In38": [1.34, 0.91, 10.83], "O44": [8.77, 11.04, 10.02], "O56": [8.4, 9.5, 4.57], "O61": [9.49, 8.73, 8.36], "O64": [8.17, 4.36, 2.85], "O72": [5.42, 10.07, 5.11], "O73": [6.96, 9.53, 7.42], "O85": [8.81, 0.55, 7.35], "O97": [8.45, 8.17, 10.68], "O100": [0.66, 11.03, 9.04], "Pd105": [10.09, 9.99, 6.86]}}, {"charge": "−2", "unpaired_electrons": 1, "carriers": "on or beside the defect", "formation_energy_in_r2scan_ev": 7.9, "correction_included_in_hse06_ev": 0.37, "bonds_of_the_added_Pd": "O at 2.24, O at 2.27, O at 2.29, O at 2.33 Å", "atoms_with_most_spin": [{"atom": "Pd105", "spin": 0.8}], "other_minima": [{"uncorrected_energy_over_this_in_hse06_ev": 0.05, "unpaired_electrons": 1, "carriers": "some spread over the cell"}, {"uncorrected_energy_over_this_in_hse06_ev": 0.49, "unpaired_electrons": 3, "carriers": "some away from the defect"}], "unpaired_electrons_tried_in_either_method": [1, 3], "starts": {"HSE06": 5, "r²SCAN": 19}, "largest_force_ev_per_angstrom": 0.024, "relaxed_positions_of_atoms_that_moved_over_0.15_angstrom": {"In1": [7.12, -0.18, 6.0], "In7": [8.93, 6.63, 9.4], "In10": [10.62, 9.64, 9.88], "In11": [4.43, 0.83, 9.32], "In15": [7.22, 8.33, 1.3], "In22": [6.84, 6.0, 3.63], "In27": [6.62, 7.81, 6.47], "In34": [7.37, 9.61, 9.35], "In35": [8.28, 4.99, 6.79], "In38": [1.39, 0.91, 10.81], "In41": [4.48, 9.78, 0.04], "O43": [9.67, 5.05, 10.55], "O44": [8.83, 11.02, 10.0], "O49": [8.44, 7.1, 2.7], "O52": [2.52, 1.98, 9.22], "O55": [6.02, -0.09, 10.41], "O56": [8.42, 9.57, 4.55], "O58": [3.53, 0.65, 0.44], "O61": [9.23, 8.61, 8.73], "O63": [10.04, 5.72, 7.81], "O64": [8.13, 4.36, 2.9], "O66": [8.09, 6.6, 5.4], "O72": [5.42, 10.11, 5.05], "O73": [6.92, 9.56, 7.37], "O74": [1.44, 7.88, 8.71], "O78": [8.85, 3.64, 5.38], "O80": [2.75, 2.1, 6.27], "O82": [4.82, 7.54, 7.68], "O87": [6.0, 8.35, 10.46], "O97": [8.52, 7.55, 11.16], "O100": [0.81, 10.96, 9.02]}}, {"charge": "−3", "unpaired_electrons": 2, "carriers": "some spread over the cell", "bonds_of_the_added_Pd": "O at 2.25, O at 2.26, O at 2.30, O at 2.31 Å", "atoms_with_most_spin": [{"atom": "Pd105", "spin": 0.81}], "other_minima": [{"uncorrected_energy_over_this_in_hse06_ev": 0.02, "unpaired_electrons": 0}], "unpaired_electrons_tried_in_either_method": [0, 2], "starts": {"HSE06": 5, "r²SCAN": 14}, "largest_force_ev_per_angstrom": 0.009, "relaxed_positions_of_atoms_that_moved_over_0.15_angstrom": {"In1": [7.12, -0.18, 6.01], "In7": [8.92, 6.63, 9.39], "In10": [10.63, 9.63, 9.86], "In11": [4.44, 0.83, 9.31], "In15": [7.22, 8.34, 1.3], "In22": [6.84, 6.0, 3.62], "In27": [6.62, 7.82, 6.47], "In34": [7.37, 9.6, 9.35], "In35": [8.28, 4.99, 6.78], "In38": [1.38, 0.91, 10.81], "In41": [4.48, 9.78, 0.04], "O43": [9.66, 5.04, 10.55], "O44": [8.83, 11.02, 10.0], "O49": [8.43, 7.11, 2.69], "O52": [2.52, 1.98, 9.22], "O55": [6.02, -0.09, 10.41], "O56": [8.42, 9.57, 4.55], "O58": [3.52, 0.65, 0.43], "O61": [9.23, 8.6, 8.71], "O63": [10.04, 5.72, 7.8], "O64": [8.14, 4.36, 2.89], "O66": [8.09, 6.6, 5.39], "O72": [5.41, 10.11, 5.06], "O73": [6.91, 9.57, 7.37], "O74": [1.42, 7.89, 8.72], "O78": [8.84, 3.64, 5.37], "O82": [4.82, 7.55, 7.68], "O87": [5.99, 8.35, 10.46], "O97": [8.52, 7.56, 11.15], "O100": [0.8, 10.96, 9.01]}}]}